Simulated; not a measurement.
{"formula": "Ba3BP3O12", "space_group": "Ibca", "property": "orbital make-up of the electronic states", "method": {"name": "r²SCAN, with Löwdin's projections of the states", "program": "our DFT code", "known_error": "In our tests on 61 crystals, our DFT code and VASP agreed within 0.05 eV on a centre and 1 point on a share nine times in ten, but another choice of orbitals often changes a share by 10 to 60% of itself, and typically moves a centre by 0.1 eV, or by 0.3 for an early metal's d and 0.7 for a metal's p."}, "notes": ["Our DFT code projects the states on free atoms' orbitals, made orthogonal by Löwdin's method, and our own script averages over energy, so counts and shares are approximate.", "A shell's centre is the mean energy of the middle 80% of its filled states, over all its element's atoms, and its marks are the means around their 10% and 90% points. Its count includes its share of the bonds, so a formally empty shell has one too.", "What a shell has below the lowest energy that is counted, as in the 2s bands of N, O and F, is left out, so its count can be short.", "Energies are from the valence-band top, and states are counted down to −12 eV, or −17 for Ba 5p. A shell may have gaps between its marks, so its centre is a mean and needn't be a level. Weight in a distant band can pull a mark far out, and the centre too.", "The shares of the highest filled and the lowest empty state are means over any states that are degenerate with them. Those within 0.3 eV can differ, since a flatter band nearby can outweigh that state.", "The empty d shell of Ba is projected on for the shares, and not for the counts.", "The d shell of Ba is wide enough to take in part of the neighbours' states, so its weight in the filled states can be too high.", "These states are calculated without spin–orbit coupling, which would split Ba 5p.", "The remaining notes are on the crystal's structure and ground state.", "The gap in r²SCAN is typically 20 to 30% too narrow, by our tests."], "caution": "Some of these results are doubtful; see the notes after them.", "structure": {"cell": {"a": 7.094, "b": 14.318, "c": 22.33}, "sites": [["Ba", "8d", 0.25, 0.0676, 0], ["Ba", "16f", 0.1496, 0.1133, 0.3238], ["B", "8e", 0, 0.25, 0.0833], ["P", "8d", 0.25, 0.3226, 0], ["P", "16f", 0.1624, 0.1231, 0.1597], ["O", "16f", -0.0014, 0.1645, 0.1177], ["O", "16f", 0.0516, 0.0752, 0.2095], ["O", "16f", 0.0982, 0.1175, 0.4719], ["O", "16f", 0.1714, 0.2502, 0.5463], ["O", "16f", 0.2078, 0.2002, 0.8185], ["O", "16f", 0.2284, 0.0516, 0.878]], "relaxed_in": "r²SCAN", "starting_structure": "a measured one from the Crystallography Open Database"}, "values": {"filled_shells": {"Ba 5p": {"electrons_per_atom": 5.9, "centre_eV": -10.26, "lower_mark_eV": -10.7, "upper_mark_eV": -9.1}, "B 2p": {"electrons_per_atom": 1.1, "centre_eV": -7.19, "lower_mark_eV": -9.5, "upper_mark_eV": -3.6}, "P 3p": {"electrons_per_atom": 1.1, "centre_eV": -4.98, "lower_mark_eV": -8.5, "upper_mark_eV": -2.6}, "O 2p": {"electrons_per_atom": 5.1, "centre_eV": -2.74, "lower_mark_eV": -7.0, "upper_mark_eV": -0.5}}, "shares_within_0.3_eV_of_the_valence_band_top_percent": {"O 2p": 96, "Ba 5d": 2, "the rest": 2}, "shares_within_0.3_eV_of_the_conduction_band_bottom_percent": {"Ba 5d": 9, "O 2p": 3, "the rest": 88}, "shares_of_the_highest_filled_state_percent": {"O 2p": 97, "Ba 5d": 1, "the rest": 2}, "shares_of_the_lowest_empty_state_percent": {"Ba 5d": 5, "O 2p": 1, "the rest": 93}}, "ground_state": {"method": "r²SCAN", "program": "our DFT code", "energy_above_hull_meV_per_atom": 3, "magnetic_order": "none"}, "notes_on_the_results": {"notes": ["The highest energy at which Ba 5p holds most of the states is −9.98 eV, with no empty range between that and the next filled states.", "The rest of the states lies in shells that aren't named, such as most elements' outer s, or in no orbital, as between the atoms. At the conduction-band bottom it is so large that the named shells are a poor description. Most metals' empty p shells aren't projected on, so their neighbours' counts and shares take in part of that weight."]}, "run_times": {"this_property": ["Our DFT code, r²SCAN single point with density of states, 2 runs (76 atoms, 4×4×4 k-mesh, 9×9×9 k-mesh for the density of states): 11 to 15 min each on 16 vCPUs (AMD EPYC).", "Of these, the runs added for the analysis of the shells (methods run: r²SCAN) used 4.0 vCPU-hours.", "Of these, the runs added for the analysis of the band edges (methods run: r²SCAN) used 3.0 vCPU-hours.", "A calculation may also rest on runs that weren't added for it."]}}